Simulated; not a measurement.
{"formula": "Y4C7", "space_group": "P2_1/c", "property": "pair of antisites", "of": {"defect": "C and Y on each other's sites", "ends_as": "another defect, in which an exchanged atom lies far from the site that it was given", "charge": 0}, "method": {"name": "r²SCAN supercell, relaxed in a fixed cell", "program": "dft", "known_error": "It wasn't checked against measurement; in our tests larger cells changed it by up to 0.52 eV, and may change it by more where the two atoms aren't neighbours or leave their sites."}, "notes": ["Two nearby atoms of unlike elements, from among C and Y, were exchanged in a supercell of 132 atoms that repeats every 11.1 Å, and all atoms were relaxed in the fixed cell.", "This functional tends to spread electrons that may really be localised, with a distortion and a deep level, and no starting structure was made to localise a single one.", "Only the neutral defect was calculated, though in a crystal with a gap a charged one may cost less.", "An element's sites are numbered in the order in which the structure lists them.", "The remaining notes are on the crystal's structure and ground state.", "In an intermetallic compound, boride, carbide or silicide of a transition metal, the gap in r²SCAN can be too wide as well as too narrow."], "caution": "Some of these results are doubtful; see the notes after them.", "structure": {"cell": {"a": 3.708, "b": 12.607, "c": 13.778, "beta": 98.74}, "sites": [["Y", "4e", 0.1247, 0.0392, 0.3817], ["Y", "4e", 0.1326, 0.1959, 0.7896], ["Y", "4e", 0.2642, 0.7373, 0.4924], ["Y", "4e", 0.3008, 0.015, 0.1077], ["C", "4e", 0.1674, 0.6405, 0.3243], ["C", "4e", 0.2084, 0.1169, 0.95], ["C", "4e", 0.2456, 0.1101, 0.5484], ["C", "4e", 0.3033, 0.6515, 0.243], ["C", "4e", 0.3749, 0.671, 0.1521], ["C", "4e", 0.4099, 0.5837, 0.7714], ["C", "4e", 0.4147, 0.1043, 0.6396]], "relaxed_in": "r²SCAN", "starting_structure": "a calculated one from the Materials Project"}, "values": {"energy_to_exchange_two_nearby_atoms_eV": 7.93}, "ground_state": {"method": "r²SCAN", "program": "dft", "energy_above_hull_meV_per_atom": 0, "magnetic_order": "none"}, "notes_on_the_results": {"notes": ["The cheapest pair that stays exchanged is C7–Y4 (3.79 Å), whose exchange takes 7.93 eV.", "The exchanged Y ends 2.1 Å and the exchanged C ends 1.4 Å from the site that it was given, so the energy is that of what the swap turns into, and not of a plain pair of antisites. The distances that shorten by 0.4 Å or more, to under 3.6 Å, are 1 Y–Y from 3.50 to 2.77 Å, 1 Y–Y from 4.83 to 3.02 Å, 2 C–C from 2.53 to 1.34 Å, 1 C–Y from 3.95 to 2.34 Å, 1 C–Y from 3.45 to 2.41 Å, 2 C–Y from 3.57 to 2.45 Å and 13 more, which may include new bonds. In all, 3 C and 1 Y move by 0.7 to 2.1 Å.", "The crystal's gap in r²SCAN is 0.84 eV, and the swap leaves 2.0 electrons in it, about 0.6 eV above the valence band, and 2.0 electrons in the conduction band or near it. Further filled levels lie up to about 0.1 eV above the valence band. Electrons or holes crowd the band of so small a cell, and an estimate of that, 0.13 eV, has been taken off the energy. Even so, the swap's energy can lie 0.5 eV from a lone one's.", "A learned potential (PET-OMat) gave DFT its first guesses. It also pushed the atoms around this pair to look for other minima, and the lowest that it reached in that way led DFT to the form that counts. Also relaxed: C7–Y3 (5.30 Å), 0.01 eV higher, but 0.12 eV lower without our estimates for crowded bands; C1–Y3 (4.89 Å), 0.44 eV higher; C1–Y2 (4.27 Å) from its first guess, 0.54 eV higher; C4–Y1 (3.25 Å), 0.83 eV higher; C3–Y3 (4.77 Å), 1.17 eV higher; C5–Y2 (5.13 Å), 1.19 eV higher; C1–Y2 (4.27 Å) from a pushed guess, 1.33 eV higher; C1–Y4 (4.33 Å), 1.40 eV higher; C2–Y2 (4.37 Å), 1.68 eV higher; C6–Y4 (4.45 Å), 1.99 eV higher. C2–Y3 (2.51 Å), C6–Y2 (2.45 Å), C2–Y3 (2.53 Å), C6–Y2 (2.50 Å), C7–Y2 (2.71 Å), C1–Y2 (2.72 Å), C4–Y2 (2.51 Å), C4–Y3 (3.63 Å), C2–Y4 (2.55 Å), C6–Y4 (2.55 Å), C7–Y3 (3.50 Å), C2–Y4 (2.67 Å), C3–Y3 (2.70 Å), C5–Y2 (2.52 Å), C3–Y3 (2.76 Å), C1–Y3 (2.59 Å), C5–Y3 (2.46 Å), C2–Y4 (2.50 Å), C1–Y4 (2.59 Å), C1–Y4 (2.62 Å), C4–Y4 (2.90 Å), C1–Y1 (3.15 Å), C5–Y1 (2.48 Å), C7–Y3 (3.06 Å), C3–Y1 (2.44 Å), C5–Y2 (2.73 Å), C7–Y1 (2.53 Å), C3–Y1 (2.60 Å), C7–Y1 (2.68 Å), C6–Y1 (2.51 Å), C4–Y1 (2.58 Å), C2–Y2 (2.40 Å), C5–Y1 (2.59 Å), C2–Y2 (4.46 Å), C7–Y2 (3.32 Å), C4–Y4 (3.69 Å), C1–Y2 (3.83 Å), C4–Y2 (2.93 Å), C5–Y3 (4.39 Å), C1–Y3 (4.52 Å), C1–Y3 (4.53 Å), C2–Y4 (4.48 Å), C6–Y1 (3.24 Å) and C3–Y1 (3.04 Å) don't count, since on relaxing one of the two atoms goes back to its own site, or to another site of its element, or a like atom takes the site that it left. But the exchange of C6–Y2 (2.45 Å) then leaves another defect, with an atom of C 0.8 Å from the nearest C site. That takes only about 1.8 eV, on the relaxation's k-points and with no further check, so the crystal may disorder more easily than its swap suggests. Further pairs were relaxed only with that potential, which puts C2–Y1 (4.44 Å) and C2–Y1 (4.96 Å) higher, though it can misrank them, but can't rule out C2–Y4 (4.46 Å), C6–Y2 (5.56 Å), C5–Y4 (3.88 Å) and 18 more."]}, "run_times": {"this_property": ["The learned potential PET-OMat, relaxations of a supercell with an antisite pair, 2 runs (132 atoms): 14 min (44 defect positions) and 16 min (33 defect positions) on 16 vCPUs (AMD EPYC).", "r²SCAN relaxation in a fixed cell, 60 runs (132 atoms, 6 k-points): from 70 s (7 steps) to 7.2 min (30 steps) on 16 vCPUs, summing to 3.6 h.", "r²SCAN single point, 114 runs: from 15 s (44 atoms, 18 k-points) to 8.1 min (132 atoms, 6 k-points, spin-polarised) on 16 vCPUs, summing to 3.7 h.", "Together these used 126 vCPU-hours.", "Its runs, timed or not, include those on the perfect crystal."]}}